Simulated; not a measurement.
{"material": "amorphous SiO₂/largely crystalline HfO₂ with an oxide layer of Sc, at 3.6×10¹⁴ cations/cm²", "family": "thinner and thicker dipole layers between amorphous silica and largely crystalline hafnia", "design": {"dopant": "Sc", "codopant": null, "share": 50, "cations": 4}, "added_cations_1e14_per_cm2": {"Sc": 3.63}, "method": "Learned potentials made this structure. NEP89 quenched the two films, and PET-MAD relaxed them, and then, with every mass set to 25 u, melted the middle of the stack at 5000 K, held it at 3200 K for 4.5 ps, cooled it to 1400 K in 9 ps and then to 100 K, and relaxed it. r²SCAN at 500 eV (PAW, Γ point, dipole correction) then relaxed it for up to 12 steps, towards 0.12 eV/Å. Atoms tagged 0 stayed where the potentials put them, and those tagged 2 moved as one body. The undoped stacks' and crystalline oxides' values were calculated beforehand in the DFT code, with the same PAW files. A threshold shift is the vacuum step of a blank, which is the same stack with a layer of HfO₂, less this stack's. The blank's layer has as many cations as this one. What HSE06 adds to the blank is taken from a blank with eight. No cell was tested for whether bonds still join the silica to the hafnia.", "check_against_measurements": "At this dose the method failed its check. With La, Al and Y, mean shifts from the blank were 0.165 V off, where predicting no shift gives 0.166, though the three came out in the measured order. From the stack with no layer, which wasn't the check's zero, they were 0.05 V off. The measured values were interpolated or scaled from other doses, and the other elements and quantities are unchecked at this one. Measured with Sc alone, in other stacks: −0.05 V for a whole film of its oxide, with fixed charge taken out (Adachi et al., ECS Transactions 11(4), 157, 2007).", "limits": "There is no silicon channel, gate metal or fixed charge, and the layer was put at the interface by hand. The potentials have no explicit long-range electrostatics. PET-MAD's energies favour large dipoles more than r²SCAN's do, so it probably exaggerates differences between layers. The slab's free faces can set its gap. The melt's height is fixed by an assumed volume for each oxide, which the added thickness mostly repeats.", "note": "This is one small glass. Its step scatters from glass to glass by 0.6 to 1.2 V, depending on the layer, so only the mean of many is a prediction. A state's shares are as the DFT code divides it among the atoms, and another division would give other shares.", "zero_of_the_shifts": "The blank only adds HfO₂ to HfO₂, which should shift nothing, yet its vacuum step lies 0.21 ± 0.05 V from that of the stack with no layer, for an unknown cause. So the zero of these shifts is unsure by about that much, and those from the blank were mostly more negative than the measured ones. This layer's mean shift is negative from the blank and positive from the stack with no layer, so the calculation doesn't show which way it moves a threshold.", "threshold_shift_of_all_cells_V": {"mean": -0.007, "standard_error": 0.067, "cells": 128, "mean_from_the_stack_with_no_layer": 0.206}, "r2SCAN": {"vacuum_step_hafnia_less_silica_eV": -0.535, "slab_gap_eV": 3.986, "highest_filled_state_shares": {"O": 0.96, "Si": 0.0, "Hf": 0.04, "Sc": 0.0}, "lowest_empty_state_shares": {"O": 0.27, "Si": 0.02, "Hf": 0.24, "Sc": 0.47}, "threshold_shift_V": -0.853, "largest_force_left_eV_per_angstrom": 0.081, "dopants": {"Sc": {"effective_coordination_number": 4.47, "oxygen_bond_angstrom": 2.057, "share_of_its_oxygens_on_Si": 0.94, "share_of_its_oxygens_on_Hf": 0.38}}, "Si_O_Si_bridges": 37, "oxygens_on_one_Si": 22, "O_O_bonds": 0}, "structure_from_the_learned_potentials": {"cell_angstrom": [10.5, 10.5, 28.0], "elements": "O O Si O Si O O O O O Si Si O O O O O O O Si O O Si O O O O O Si O O O O Si O Si O Si O O Si O O O Si O O O Si O Si Si Si Si Si O O O O O O O O O Si Si Si Si O Si O Si O O O Hf O O O O O O O Hf Hf O O O O O Hf Hf O O O O O O Hf Hf O O Hf O Hf O O Hf Hf O Hf Hf O O Hf O Hf O O Hf O O O O O O Hf O Hf O O Hf O O O Hf O Hf Hf O O Hf Hf O Sc O Sc Sc O O Sc O O O", "tags": "1110110010000111110001001100101010111010100110110100000000110000011111112122121211122221112122111121111112211221122212222121222211221112112221121111111111", "positions_angstrom": [[0.368, 5.214, 12.148], [10.274, 3.975, 9.542], [1.082, 0.612, 9.304], [2.556, 7.418, 8.893], [5.049, 2.447, 12.608], [5.73, 4.494, 16.278], [2.048, 0.667, 8.066], [3.734, 3.728, 6.132], [1.296, 9.654, 9.993], [0.396, 8.59, 7.848], [4.088, 7.032, 8.543], [5.14, 9.681, 7.014], [4.251, 5.845, 7.455], [3.202, 6.997, 14.583], [9.582, 3.179, 14.552], [8.384, 4.306, 12.368], [0.326, 7.214, 10.141], [2.715, 0.208, 12.484], [7.866, 5.01, 7.743], [4.957, 4.532, 6.817], [5.914, 10.472, 8.215], [7.966, 0.092, 9.811], [1.022, 4.642, 8.706], [4.654, 8.32, 7.753], [9.035, 1.912, 11.012], [6.436, 8.701, 10.3], [7.579, 8.41, 8.044], [7.849, 2.363, 8.483], [9.376, 1.72, 15.126], [9.134, 9.117, 5.972], [3.868, 2.368, 11.471], [1.551, 3.405, 7.794], [7.059, 4.199, 10.126], [1.189, 8.236, 9.196], [8.72, 5.779, 15.789], [2.456, 1.643, 11.76], [8.4, 9.341, 12.534], [7.139, 3.821, 8.563], [2.138, 7.165, 11.947], [9.204, 5.132, 5.6], [1.188, 6.197, 11.111], [6.347, 9.361, 5.938], [3.873, 10.435, 6.34], [1.914, 5.166, 9.994], [8.739, 8.353, 13.73], [7.524, 7.031, 5.857], [6.627, 6.292, 11.68], [1.491, 1.707, 10.435], [2.306, 0.413, 6.482], [2.197, 9.593, 14.747], [7.704, 5.474, 6.195], [7.001, 9.549, 9.038], [0.225, 5.644, 5.988], [2.143, 3.384, 6.252], [7.676, 8.526, 6.418], [5.615, 3.677, 8.034], [6.231, 4.824, 5.788], [2.024, 1.841, 5.749], [4.841, 6.7, 9.907], [10.125, 0.999, 8.749], [0.423, 7.21, 5.532], [0.58, 5.734, 7.582], [1.295, 9.807, 5.817], [1.266, 4.502, 5.423], [0.193, 8.676, 6.257], [5.685, 7.479, 11.078], [6.965, 4.7, 11.657], [8.765, 1.474, 9.456], [1.534, 2.469, 12.812], [0.628, 9.746, 15.177], [5.777, 3.896, 12.461], [2.327, 5.789, 15.281], [9.283, 7.027, 20.742], [2.022, 6.438, 16.777], [7.534, 9.78, 22.516], [5.786, 8.491, 22.136], [4.009, 0.69, 18.906], [2.288, 4.507, 20.552], [7.734, 9.286, 17.348], [4.037, 2.097, 22.574], [7.165, 3.315, 18.504], [9.523, 7.513, 17.55], [5.871, 1.422, 16.555], [9.29, 3.248, 22.14], [0.535, 0.663, 21.041], [5.791, 4.499, 20.555], [0.539, 2.097, 22.569], [4.523, 3.223, 18.112], [5.566, 7.115, 16.773], [7.662, 0.845, 18.965], [9.284, 8.492, 22.134], [9.687, 9.423, 18.388], [4.031, 9.781, 22.51], [7.535, 7.339, 22.562], [0.331, 0.801, 18.857], [0.734, 5.58, 14.962], [4.023, 6.087, 18.9], [0.928, 8.697, 18.889], [7.535, 5.908, 21.036], [6.998, 10.368, 15.811], [3.163, 8.867, 17.554], [8.919, 1.481, 16.674], [5.797, 1.7, 18.539], [10.216, 8.712, 14.393], [9.493, 5.151, 13.9], [4.032, 7.341, 22.562], [4.035, 4.536, 22.508], [4.44, 3.085, 16.057], [7.636, 7.215, 16.816], [0.531, 9.782, 22.506], [4.034, 5.91, 21.036], [4.175, 8.193, 15.984], [7.339, 6.118, 18.554], [7.539, 2.095, 22.577], [4.036, 0.663, 21.048], [0.537, 4.538, 22.503], [2.289, 7.23, 18.638], [5.789, 9.75, 20.557], [2.286, 7.03, 20.738], [5.79, 3.245, 22.142], [2.288, 1.777, 20.754], [8.153, 0.878, 14.369], [5.785, 7.024, 20.746], [8.854, 6.857, 13.244], [2.283, 9.753, 20.552], [9.288, 4.502, 20.552], [2.288, 3.249, 22.138], [5.788, 1.774, 20.76], [2.228, 0.157, 18.058], [0.263, 0.829, 14.732], [9.286, 1.778, 20.756], [7.537, 0.66, 21.049], [10.043, 3.877, 17.621], [7.676, 8.478, 14.971], [0.733, 5.998, 18.916], [2.284, 8.493, 22.131], [3.022, 4.364, 15.42], [5.686, 5.025, 18.214], [0.534, 5.912, 21.03], [7.54, 4.536, 22.51], [9.279, 9.753, 20.555], [10.425, 5.703, 17.067], [8.991, 2.505, 18.521], [0.536, 7.342, 22.558], [7.869, 0.634, 12.213], [6.08, 1.248, 12.381], [10.438, 3.369, 11.37], [3.028, 8.576, 12.864], [4.783, 8.164, 12.216], [0.466, 9.822, 16.758], [2.402, 1.243, 14.413], [2.704, 1.344, 16.452], [4.296, 2.248, 14.091], [5.23, 9.626, 15.278]]}, "structure_after_r2SCAN": {"cell_angstrom": [10.5, 10.5, 28.0], "elements": "O O Si O Si O O O O O Si Si O O O O O O O Si O O Si O O O O O Si O O O O Si O Si O Si O O Si O O O Si O O O Si O Si Si Si Si Si O O O O O O O O O Si Si Si Si O Si O Si O O O Hf O O O O O O O Hf Hf O O O O O Hf Hf O O O O O O Hf Hf O O Hf O Hf O O Hf Hf O Hf Hf O O Hf O Hf O O Hf O O O O O O Hf O Hf O O Hf O O O Hf O Hf Hf O O Hf Hf O Sc O Sc Sc O O Sc O O O", "tags": "1110110010000111110001001100101010111010100110110100000000110000011111112122121211122221112122111121111112211221122212222121222211221112112221121111111111", "positions_angstrom": [[0.52, 5.281, 12.134], [10.297, 4.005, 9.58], [1.097, 0.617, 9.311], [2.556, 7.418, 8.893], [5.155, 2.562, 12.482], [5.996, 4.762, 16.087], [2.048, 0.667, 8.066], [3.734, 3.728, 6.132], [1.303, 9.656, 9.997], [0.396, 8.59, 7.848], [4.088, 7.032, 8.543], [5.14, 9.681, 7.014], [4.251, 5.845, 7.455], [3.405, 7.242, 14.422], [9.877, 3.344, 14.291], [8.531, 4.464, 12.301], [0.337, 7.204, 10.128], [2.878, 0.358, 12.351], [7.866, 5.01, 7.743], [4.957, 4.532, 6.817], [5.914, 10.472, 8.215], [7.977, 0.113, 9.776], [1.022, 4.642, 8.706], [4.654, 8.32, 7.753], [9.066, 1.969, 10.971], [6.465, 8.733, 10.307], [7.579, 8.41, 8.044], [7.849, 2.363, 8.483], [9.623, 1.909, 14.903], [9.134, 9.117, 5.972], [3.972, 2.548, 11.342], [1.551, 3.405, 7.794], [7.104, 4.233, 10.111], [1.189, 8.236, 9.196], [8.973, 6.044, 15.695], [2.577, 1.783, 11.64], [8.739, 9.51, 12.367], [7.139, 3.821, 8.563], [2.251, 7.244, 11.826], [9.204, 5.132, 5.6], [1.291, 6.233, 11.057], [6.347, 9.361, 5.938], [3.873, 10.435, 6.34], [1.971, 5.177, 9.942], [9.034, 8.537, 13.581], [7.524, 7.031, 5.857], [6.707, 6.37, 11.649], [1.542, 1.751, 10.375], [2.306, 0.413, 6.482], [2.453, 9.791, 14.643], [7.704, 5.474, 6.195], [7.001, 9.549, 9.038], [0.225, 5.644, 5.988], [2.143, 3.384, 6.252], [7.676, 8.526, 6.418], [5.615, 3.677, 8.034], [6.231, 4.824, 5.788], [2.024, 1.841, 5.749], [4.854, 6.733, 9.911], [10.142, 0.992, 8.74], [0.423, 7.21, 5.532], [0.58, 5.734, 7.582], [1.295, 9.807, 5.817], [1.266, 4.502, 5.423], [0.193, 8.676, 6.257], [5.714, 7.512, 11.069], [7.089, 4.793, 11.624], [8.79, 1.488, 9.437], [1.687, 2.618, 12.706], [0.872, 9.924, 15.023], [5.93, 3.984, 12.446], [2.557, 6.032, 15.129], [9.599, 7.416, 20.565], [2.296, 6.686, 16.627], [7.849, 10.169, 22.339], [6.102, 8.88, 21.959], [4.307, 1.013, 18.736], [2.603, 4.896, 20.375], [7.988, 9.581, 17.228], [4.353, 2.486, 22.398], [7.474, 3.627, 18.311], [9.793, 7.806, 17.433], [6.151, 1.708, 16.394], [9.605, 3.637, 21.963], [0.85, 1.052, 20.864], [6.107, 4.888, 20.378], [0.855, 2.486, 22.392], [4.807, 3.529, 17.947], [5.846, 7.398, 16.547], [7.965, 1.172, 18.785], [9.6, 8.881, 21.957], [9.98, 9.703, 18.248], [4.346, 10.17, 22.333], [7.85, 7.728, 22.386], [0.615, 1.132, 18.669], [0.956, 5.83, 14.838], [4.346, 6.426, 18.722], [1.27, 9.044, 18.716], [7.851, 6.297, 20.859], [7.268, 10.642, 15.681], [3.479, 9.145, 17.358], [9.189, 1.754, 16.464], [6.102, 2.014, 18.372], [10.547, 8.836, 14.206], [9.678, 5.36, 13.837], [4.348, 7.73, 22.385], [4.351, 4.926, 22.331], [4.704, 3.355, 15.902], [7.908, 7.527, 16.684], [0.846, 10.172, 22.33], [4.349, 6.299, 20.859], [4.449, 8.469, 15.76], [7.604, 6.444, 18.409], [7.855, 2.484, 22.4], [4.351, 1.052, 20.871], [0.852, 4.927, 22.326], [2.613, 7.536, 18.456], [6.105, 10.139, 20.38], [2.602, 7.419, 20.561], [6.105, 3.634, 21.966], [2.604, 2.166, 20.577], [8.355, 1.112, 14.179], [6.1, 7.413, 20.569], [9.04, 7.031, 13.105], [2.598, 10.142, 20.375], [9.603, 4.891, 20.376], [2.604, 3.638, 21.961], [6.104, 2.163, 20.584], [2.523, 0.415, 17.944], [0.468, 0.973, 14.525], [9.602, 2.167, 20.579], [7.852, 1.049, 20.872], [10.358, 4.165, 17.438], [8.009, 8.762, 14.838], [1.031, 6.35, 18.758], [2.6, 8.882, 21.954], [3.266, 4.614, 15.257], [5.982, 5.308, 18.035], [0.85, 6.301, 20.853], [7.855, 4.925, 22.334], [9.595, 10.142, 20.378], [10.71, 6.006, 16.942], [9.305, 2.783, 18.311], [0.851, 7.731, 22.381], [7.918, 0.699, 12.105], [6.119, 1.315, 12.24], [10.459, 3.439, 11.437], [3.076, 8.718, 12.727], [4.856, 8.244, 12.207], [0.669, 10.065, 16.588], [2.62, 1.444, 14.311], [2.936, 1.588, 16.311], [4.45, 2.413, 13.979], [5.527, 9.904, 15.104]]}, "run_times": ["melt and quench of 2 cells with the learned potential PET-MAD, 64 runs (154 atoms): 1,883 to 4,346 s each on 4 vCPUs (AMD EPYC, Intel Xeon).", "r²SCAN relaxation, 128 runs (154 atoms): 101 to 874 s each on 16 vCPUs (AMD EPYC, Intel Xeon).", "HSE06 single point, 4 runs (154 atoms): 328 to 434 s each on 16 vCPUs (AMD EPYC)."]}